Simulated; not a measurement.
{"kind": "a ferroelectric domain wall in a random alloy", "material": "Al₀.₈₃₃Ga₀.₁₆₇N", "phase": "wurtzite (P6₃mc), whose non-polar parent has flat hexagonal layers. That phase is assumed, and needn't be the stable one, nor switch in practice", "condition": "on its own relaxed lattice", "wall": "180° wall on (21-30), an IDB* with a kink every 2½ cells, whose step moves those kinks", "method": "Plane-wave PAW DFT at 0 K, with no applied field and no zero-point energy, in the DFT code, whose builds are named with the runs below. The main method is r²SCAN+rVV10, on whose forces the structures were relaxed. The periodic cell has 216 sites and two walls, and is 28 Å long. It holds one random arrangement (number 1), with the guests spread evenly over the planes, and its lattice is the single domain's, relaxed in the host's shape. The wall's energy is the mean of four walls, from two cells in which the domains have changed places, so that the alloy's local preference for either domain cancels. One wall was then put at four places, 1.0 Å apart, which climbing elastic bands join. The learned potential PET-MAD proposed starts and steps. It relaxed 6 shaken copies of each single domain, 11 of each place of the wall and several starting paths for each band, and DFT tried the lowest. A copy of a single domain in which a row had reversed wasn't counted, though in a rich alloy one can be lower. The values in r²SCAN, PBEsol, LDA and HSE06 are single points on the main method's structures, stretched as each one's lattice of the pure host is, which tend to agree better than separate relaxations would. In a rich alloy the pure host's stretch leaves the other methods under stress. The DFT code's energies are on a shifted 2×2×1 k-mesh, at a cutoff of 540 eV (510 in HSE06). Its search for lower electronic states was on for each of those points, which were closed shells, without spin. Each step reverses only two columns, so its barrier goes by the few cations in those, and no mean is given.", "numerical_checks": "One arrangement in a small cell is only a sample. Along one series of AlScN the wall's energy strayed from a smooth trend by up to about 20%. Barriers hold only for the cell that is named, since in AlN eight lone defects' effects on one changed by 100% of their mean size, on average, in a cell of twice the area.", "series": ["The 180° wall on (21-30), an IDB* with a kink every 2½ cells, whose step moves those kinks, in AlN alloyed with Ga, in arrangement 1, changing the share of its Al that is replaced", "The 180° wall on (21-30), an IDB* with a kink every 2½ cells, whose step moves those kinks, in AlN with about 17% of its Al replaced, in arrangement 1, changing the guests"], "lab_check": "No measured barrier or binding energy was found, nor any directly measured wall energy, so those are unchecked. The main method met five of six marks on walls' structure and gap, which were set beforehand. At GaN's (10-10) wall one domain's Ga layers lie 7.5 pm along c from the other's N layers, against a measured 8 ± 1 (7% less), and the wall expands by 4.7 pm, against 0 ± 4, which is the miss (1.7% of the planes' spacing; Labat et al., doi:10.1021/acsnano.5b03857). That plane is lower than (11-20), as is seen. The gap there is unchanged within 0.4%, where luminescence suggests a fall of 0.55% (arXiv:1607.04036). That met its mark only barely, so small changes of a gap shouldn't be trusted. In GaN with 31% Sc, the steps between facing columns are 2% larger for the metals, and 15% smaller for N, than those imaged in a film that its authors modelled at that share (arXiv:2312.08645).", "wall_energy_mJ_per_m2": {"r²SCAN+rVV10": 315, "r²SCAN": 300, "PBEsol": 306, "LDA": 324, "HSE06": 302}, "agreement": "The methods agree on the sign of the wall's energy, and span 7% of the largest value.", "frame": "The wall lies in the xy plane, with the domain A above it and B below, and a step moves it upwards, so that B grows. From the non-polar parent, A's cations are shifted against its anions towards +x, and B's towards −x, and at a 90° wall both towards +z as well. A row is a line of atoms along x.", "steps": [{"band": 1, "cations_in_the_rows_that_reverse": {"Al": 3, "Ga": 1}, "barrier_upwards_and_downwards_eV": {"r²SCAN+rVV10": [1.121, 1.077], "r²SCAN": [1.124, 1.081], "PBEsol": [1.028, 0.988], "LDA": [1.063, 1.027], "HSE06": [1.104, 1.067]}}, {"band": 2, "cations_in_the_rows_that_reverse": {"Al": 3, "Ga": 1}, "barrier_upwards_and_downwards_eV": {"r²SCAN+rVV10": [1.102, 1.131], "r²SCAN": [1.106, 1.135], "PBEsol": [1.011, 1.038], "LDA": [1.05, 1.073], "HSE06": [1.091, 1.12]}}, {"band": 3, "cations_in_the_rows_that_reverse": {"Al": 3, "Ga": 1}, "barrier_upwards_and_downwards_eV": {"r²SCAN+rVV10": [1.166, 1.162], "r²SCAN": [1.169, 1.166], "PBEsol": [1.073, 1.067], "LDA": [1.107, 1.106], "HSE06": [1.151, 1.146]}}], "in_r²SCAN+rVV10": {"lattice_Å": {"a": 3.115, "c": 5.012}, "shift_between_the_domains_as_a_share_of_the_pure_host's": 1.019, "wall's_area_in_the_cell_Å2": 82.6, "pure_host's_wall_energy_mJ_per_m2": 292, "bonds_and_charges": {"about": "An ion's neighbours are the counter-ions within 1.27 times the mean of its three shortest bonds.", "in_a_single_domain": {"Al": {"ions_by_number_of_neighbours": {"4": 90}, "shortest_mean_longest_bond_Å": [1.87, 1.89, 1.908], "least_and_most_Bader_charge": [2.5, 2.5]}, "N": {"least_and_most_Bader_charge": [-2.5, -1.89]}, "Ga": {"ions_by_number_of_neighbours": {"4": 18}, "shortest_mean_longest_bond_Å": [1.927, 1.94, 1.959], "least_and_most_Bader_charge": [1.66, 1.66]}}, "within_2.9_Å_of_the_walls": {"Al": {"ions_by_number_of_neighbours": {"4": 40}, "shortest_mean_longest_bond_Å": [1.848, 1.884, 1.929], "least_and_most_Bader_charge": [2.5, 2.51]}, "N": {"least_and_most_Bader_charge": [-2.51, -1.9]}, "Ga": {"ions_by_number_of_neighbours": {"4": 8}, "shortest_mean_longest_bond_Å": [1.899, 1.934, 2.0], "least_and_most_Bader_charge": [1.66, 1.68]}}}}, "gap_on_the_k-mesh,_which_misses_Γ,_in_a_single_domain_and_with_the_walls_eV": {"r²SCAN+rVV10": [5.18, 5.02], "HSE06": [5.99, 5.84]}, "structure_in_r²SCAN+rVV10": {"about": "The atoms within 2.9 Å of the plane where the domains were joined, in Å.", "cell": [[10.024, 0.0, 0.0], [0.0, 8.241, 0.0], [0.018, 2.942, 27.607]], "atoms": ["Al -0.433 2.357 -2.737", "N 2.673 2.354 -2.754", "Al 4.572 2.369 -2.749", "N 7.701 2.364 -2.754", "Al 2.065 4.106 -2.407", "N 0.172 4.118 -2.402", "Al 7.082 4.111 -2.395", "N 5.185 4.115 -2.391", "Al -0.460 7.666 -1.708", "N 2.659 7.692 -1.729", "Ga 4.588 7.650 -1.721", "N 7.676 7.654 -1.725", "Al 2.072 1.186 -1.416", "N 0.152 1.172 -1.407", "Al 7.108 1.174 -1.433", "N 5.200 1.198 -1.452", "Al -0.433 4.734 -0.729", "N 2.675 4.679 -0.738", "Al 4.591 4.728 -0.721", "N 7.677 4.717 -0.727", "Ga 2.081 6.452 -0.393", "N 0.095 6.478 -0.375", "Al 7.102 6.453 -0.394", "N 5.185 6.442 -0.352", "Al 0.264 1.784 0.378", "N 2.186 1.765 0.374", "Ga 5.260 1.780 0.393", "N 7.239 1.791 0.335", "Al 2.761 3.495 0.724", "N -0.317 3.518 0.710", "Al 7.791 3.513 0.718", "N 4.671 3.555 0.746", "Al 0.246 7.072 1.405", "N 2.154 7.100 1.424", "Al 5.287 7.062 1.418", "N 7.198 7.035 1.391", "Al 2.769 0.590 1.719", "N -0.278 0.595 1.724", "Ga 7.807 0.583 1.714", "N 4.660 0.552 1.755", "Al 0.262 4.114 2.389", "N 2.151 4.080 2.398", "Al 5.301 4.114 2.410", "N 7.194 4.110 2.399", "Ga 2.798 5.874 2.744", "N -0.352 5.866 2.701", "Al 7.783 5.877 2.731", "N 4.740 5.875 2.753"]}, "run_times": ["r²SCAN+rVV10 relaxation of the unit cell, with starts or steps proposed by the learned potential PET-MAD, and its Berry phases (4 atoms): 26 s on 8 vCPUs (AMD EPYC).", "r²SCAN+rVV10 relaxations and elastic bands of a clean wall in the DFT code, with starts or steps proposed by the learned potential PET-MAD (108 atoms): 710 s on 8 vCPUs (AMD EPYC).", "r²SCAN+rVV10 single points, with a search for lower electronic states, 2 runs (108 to 216 atoms): 142 to 569 s each on 8 vCPUs (AMD EPYC).", "r²SCAN+rVV10 relaxations of the alloy's two single domains, in the DFT code, with starts or steps proposed by the learned potential PET-MAD (216 atoms): 261 s on 8 vCPUs (AMD EPYC).", "r²SCAN+rVV10 relaxations of the alloy with the wall at one place, in the DFT code, with starts or steps proposed by the learned potential PET-MAD, 5 runs (216 atoms): 156 to 202 s each on 8 vCPUs (AMD EPYC).", "r²SCAN+rVV10 elastic bands of one step of the wall, in the DFT code, with starts or steps proposed by the learned potential PET-MAD, 3 runs (216 atoms): 799 to 918 s each on 8 vCPUs (AMD EPYC).", "r²SCAN relaxation of the unit cell, with starts or steps proposed by the learned potential PET-MAD, and its Berry phases (4 atoms): 22 s on 8 vCPUs (AMD EPYC).", "r²SCAN single points, with a search for lower electronic states (216 atoms): 456 s on 8 vCPUs (AMD EPYC).", "PBEsol relaxation of the unit cell, with starts or steps proposed by the learned potential PET-MAD, and its Berry phases (4 atoms): 20 s on 8 vCPUs (AMD EPYC).", "PBEsol single points, with a search for lower electronic states (216 atoms): 290 s on 8 vCPUs (AMD EPYC).", "LDA relaxation of the unit cell, with starts or steps proposed by the learned potential PET-MAD, and its Berry phases (4 atoms): 17 s on 8 vCPUs (AMD EPYC).", "LDA single points, with a search for lower electronic states (216 atoms): 257 s on 8 vCPUs (AMD EPYC).", "HSE06 relaxation of the unit cell, with starts or steps proposed by the learned potential PET-MAD (4 atoms): 19 s on 8 vCPUs (AMD EPYC).", "HSE06 single points, with a search for lower electronic states (216 atoms): 126 s on one H200."]}